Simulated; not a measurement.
{"material": "amorphous Ge₁₈Sn₁₃Sb₆Se₆₃", "nominal_atomic_percent": {"Ge": 18.0, "Sb": 6.0, "Se": 63.0, "Sn": 13.0}, "how_its_cells_were_made": "A learned potential (a NEP) cooled 6 melts of about 100 atoms (starting temperature 1200 K) at 0.7 K/ps, under 0.3 GPa, and another, PET-MAD, annealed them. VASP, in r²SCAN+rVV10 without spin, then relaxed each glass's atoms and volume at 0 K. The melts were cooled under a load, which was chosen to bring six trial glasses near their measured densities. So fast a quench leaves more disorder than a real glass has, and the composition may really crystallise or unmix.", "cells": 6, "density": {"method": "The volume that VASP's r²SCAN+rVV10 gave after the learned potential's quench.", "known_error": "It was about 4% under the measured density in 32 chalcogenide glasses and films.", "g_per_cm3": 4.74}, "thermal_conductivity": {"method": "Calculated by the harmonic theory of Allen and Feldman, in r²SCAN+rVV10 without spin, by our plane-wave PAW DFT code. That relaxed each cell's atoms again at its volume, to 0.003 eV/Å, and found its force constants by perturbation theory, at 300 eV and Γ. They were interpolated to 4×4×4 wavevectors, with the long-ranged forces of the Born charges. A mode's diffusivity sums its couplings to the others by the heat flux, and we gave that sum's delta function a Gaussian's standard deviation of 0.37 to 0.38 meV, which is four spacings of the lower half of the modes. The modes have Bose–Einstein statistics, and the structure is frozen at every temperature. Anharmonicity, the long free paths of sound waves, any electrons' heat and a film's interfaces are left out.", "known_error": "It usually reads low, and it failed its check on changes. For about 35 chalcogenide glasses and films at room temperature, it gave a median of about 0.75 of the measured value, and 0.6 to 1.15 for eight in ten. Most bulk selenides read about 0.7, as did Ge₂Sb₂Te₅, the best-measured film, while one laboratory's films and two Te-rich glasses mostly read high. It followed the changes among bulk Ge–Ga–Se glasses, but among like tellurides it did worse than assuming none. Other temperatures are unchecked, and many such glasses soften or crystallise below 600 K.", "numerical_tests": "In tests on about ten chalcogenide cells, another k-point moved the value at 300 K by up to 4%, and the recommended 500 eV by about 1% at most. Leaving out the Born charges' forces lowered it by 2 to 6%. VASP's force constants, with our own sum, gave 7% more in one cell. Twice the atoms moved GeSe₂'s by −1 ± 3%.", "cautions": ["Some of these results are doubtful; see the notes after them."], "at_300_k_w_per_m_k": 0.157, "its_standard_error_over_the_cells": 0.003, "by_cell_at_300_k_w_per_m_k": {"1": 0.16, "2": 0.167, "3": 0.157, "4": 0.146, "5": 0.158, "6": 0.152}, "thermal_diffusivity_at_300_k_mm2_per_s": 0.119, "by_temperature_w_per_m_k": {"100 K": 0.141, "150 K": 0.15, "200 K": 0.154, "250 K": 0.156, "300 K": 0.157, "400 K": 0.158, "500 K": 0.158, "600 K": 0.159}, "notes_on_the_results": {"cautions": ["In cell 5, some interpolated modes away from Γ are imaginary, and are left out."]}}, "minimum_thermal_conductivity": {"method": "Cahill and Pohl's formula, for comparison, with the speeds of sound from Voigt's averages of VASP's r²SCAN+rVV10 elastic constants. For those a learned potential proposed how the ions follow a strain.", "known_error": "It reads high. For about 35 chalcogenides, the value at 300 K was a median 1.3 times the measured one, and 1.1 to 2.1 for eight in ten. Such cells' Young's moduli average about 14% under the measured ones, so the speeds are probably a little low.", "longitudinal_and_transverse_speeds_km_per_s": [2.31, 1.27], "at_300_k_w_per_m_k": 0.28, "at_high_temperature_w_per_m_k": 0.28}, "thermodynamics": {"method": "Our harmonic sums over the same r²SCAN+rVV10 modes of our DFT code, at constant volume.", "known_error": "They weren't checked against measurements. They leave out anharmonicity, expansion, the glass transition and the configurational entropy.", "heat_capacity_j_per_g_k": {"100 K": 0.208, "150 K": 0.245, "200 K": 0.263, "250 K": 0.272, "300 K": 0.278, "400 K": 0.284, "500 K": 0.286, "600 K": 0.288}, "vibrational_entropy_at_300_k_j_per_k_and_mole_of_atoms": 41.9, "zero_point_energy_mev_per_atom": 25.5}, "vibrations": {"method": "Our sums over the same harmonic r²SCAN+rVV10 modes and Allen–Feldman diffusivities of our DFT code, with the cells pooled. A participation ratio is 1 where all atoms share a mode's energy equally.", "known_error": "They weren't checked against measurements. In four cells of various glasses, VASP's wavenumbers agreed within about 5 cm⁻¹ (root mean square). So small a cell describes the lowest band poorly, and overstates a localised mode's participation ratio.", "columns": ["per cent of the modes", "their mean diffusivity in mm²/s", "per cent of the conductivity at 300 K", "their mean participation ratio at Γ", "per cent of the infrared intensity at Γ, by the Born charges of every cell"], "by_wavenumber_per_cm": {"0 to 20": [2.3, 0.523, 10.5, 0.37, 0.3], "20 to 40": [8.3, 0.305, 22.2, 0.45, 1.3], "40 to 60": [11.1, 0.211, 20.6, 0.46, 3.0], "60 to 80": [12.0, 0.16, 16.8, 0.45, 4.1], "80 to 100": [10.8, 0.12, 11.3, 0.42, 5.5], "100 to 120": [7.7, 0.082, 5.4, 0.34, 5.7], "120 to 140": [5.8, 0.057, 2.8, 0.26, 5.2], "140 to 160": [3.6, 0.038, 1.2, 0.13, 7.8], "160 to 180": [5.1, 0.047, 2.0, 0.15, 9.4], "180 to 200": [6.9, 0.038, 2.2, 0.18, 9.6], "200 to 220": [5.8, 0.028, 1.3, 0.15, 7.1], "220 to 240": [3.9, 0.018, 0.5, 0.09, 7.3], "240 to 260": [3.9, 0.029, 0.9, 0.11, 11.1], "260 to 280": [4.3, 0.029, 0.9, 0.1, 8.9], "280 to 300": [5.4, 0.024, 1.0, 0.1, 8.6], "300 to 320": [2.7, 0.017, 0.3, 0.08, 4.7], "320 to 340": [0.4, 0.004, 0.0, 0.04, 0.5]}}, "dielectric_response": {"method": "Perturbation theory in r²SCAN+rVV10 by our DFT code, on one shifted k-point, with the ions' part from the harmonic modes at Γ. One soft mode can dominate that part in a cell, so these are medians over every cell.", "known_error": "These weren't checked against measurements, and defect levels in a quenched cell's gap can inflate them. In 99 chalcogenide cells the electronic constant was a median 6% above that of a method in VASP, and the static one 9%. In cells 3, 4 and 5, the program warned that the k-points may be too few for this response.", "electronic_dielectric_constant": 8.16, "static_dielectric_constant": 15.9, "mean_born_charges_e": {"Ge": 2.5, "Sb": 3.19, "Se": -1.62, "Sn": 2.96}}, "run_times": ["r²SCAN+rVV10 relaxation, perturbation theory with a field and Allen–Feldman sums in our DFT code, 6 runs (100 atoms): 654 to 1,719 s each on 16 vCPUs (AMD EPYC)."]}